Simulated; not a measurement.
{"formula": "BaIn2O4", "space_group": "P2_1/c", "property": "orbital make-up of the electronic states", "method": {"name": "r²SCAN, with Löwdin's projections of the states", "program": "our DFT code", "known_error": "In our tests on 61 crystals, our DFT code and VASP agreed within 0.05 eV on a centre and 1 point on a share nine times in ten, but another choice of orbitals often changes a share by 10 to 60% of itself, and typically moves a centre by 0.1 eV, or by 0.3 for an early metal's d and 0.7 for a metal's p."}, "notes": ["Our DFT code projects the states on free atoms' orbitals, made orthogonal by Löwdin's method, and our own script averages over energy, so counts and shares are approximate.", "A shell's centre is the mean energy of the middle 80% of its filled states, over all its element's atoms, and its marks are the means around their 10% and 90% points. Its count includes its share of the bonds, so a formally empty shell has one too.", "What a shell has below the lowest energy that is counted, as in the 2s bands of N, O and F, is left out, so its count can be short.", "Energies are from the valence-band top, and states are counted down to −12 eV, or −17 for Ba 5p and In 5s. A shell may have gaps between its marks, so its centre is a mean and needn't be a level. Weight in a distant band can pull a mark far out, and the centre too.", "The shares of the highest filled and the lowest empty state are means over any states that are degenerate with them. Those within 0.3 eV can differ, since a flatter band nearby can outweigh that state.", "The empty d shell of Ba is projected on for the shares, and not for the counts.", "The d shell of Ba is wide enough to take in part of the neighbours' states, so its weight in the filled states can be too high.", "These states are calculated without spin–orbit coupling, which would split Ba 5p and In 5p.", "The remaining notes are on the crystal's structure and ground state.", "The gap of an oxide of Zn, Cd, In or tetravalent Sn in r²SCAN is often half the real one."], "caution": "Some of these results are doubtful; see the notes after them.", "structure": {"cell": {"a": 10.424, "b": 5.847, "c": 14.478, "beta": 110.06}, "sites": [["Ba", "4e", 0.0799, 0.2438, 0.4384], ["Ba", "4e", 0.2461, 0.7436, 0.3092], ["In", "4e", 0.0821, 0.2433, 0.1864], ["In", "4e", 0.2729, 0.7496, 0.5701], ["In", "4e", 0.3784, 0.2457, 0.6929], ["In", "4e", 0.4445, 0.2462, 0.4462], ["O", "4e", 0.0089, 0.0175, 0.2677], ["O", "4e", 0.0914, 0.6948, 0.4463], ["O", "4e", 0.1881, 0.0419, 0.6149], ["O", "4e", 0.2155, 0.5069, 0.6543], ["O", "4e", 0.2833, 0.2025, 0.8168], ["O", "4e", 0.367, 0.5755, 0.9803], ["O", "4e", 0.419, 0.0523, 0.065], ["O", "4e", 0.4614, 0.5958, 0.1917]], "relaxed_in": "r²SCAN", "starting_structure": "a calculated one from the Materials Project"}, "values": {"filled_shells": {"Ba 5p": {"electrons_per_atom": 5.9, "centre_eV": -10.57, "lower_mark_eV": -11.0, "upper_mark_eV": -9.6}, "In 5s": {"electrons_per_atom": 0.6, "centre_eV": -4.78, "lower_mark_eV": -5.9, "upper_mark_eV": -3.0}, "In 5p": {"electrons_per_atom": 0.8, "centre_eV": -2.91, "lower_mark_eV": -5.5, "upper_mark_eV": -1.5}, "O 2p": {"electrons_per_atom": 5.1, "centre_eV": -1.74, "lower_mark_eV": -4.3, "upper_mark_eV": -0.5}}, "shares_within_0.3_eV_of_the_valence_band_top_percent": {"O 2p": 93, "Ba 5d": 1, "In 5p": 1, "the rest": 5}, "shares_within_0.3_eV_of_the_conduction_band_bottom_percent": {"In 5s": 35, "O 2p": 16, "In 5p": 5, "Ba 5d": 2, "the rest": 43}, "shares_of_the_highest_filled_state_percent": {"O 2p": 93, "Ba 5d": 2, "the rest": 6}, "shares_of_the_lowest_empty_state_percent": {"In 5s": 36, "O 2p": 12, "In 5p": 4, "Ba 5d": 2, "the rest": 47}}, "ground_state": {"method": "r²SCAN", "program": "our DFT code", "energy_above_hull_meV_per_atom": 20, "magnetic_order": "none"}, "notes_on_the_results": {"notes": ["The highest energy at which Ba 5p holds most of the states is −10.19 eV, and the next band begins 3.90 eV above that.", "The rest of the states lies in shells that aren't named, such as most elements' outer s, or in no orbital, as between the atoms. At the conduction-band bottom it is so large that the named shells are a poor description. Most metals' empty p shells aren't projected on, so their neighbours' counts and shares take in part of that weight.", "The remaining notes are on the crystal's structure and ground state.", "The crystal lies 20 meV per atom above another structure of this formula, one from OQMD in space group P2_1/m."]}, "run_times": {"this_property": ["Our DFT code, r²SCAN single point with density of states, 2 runs (56 atoms, 45 k-points, 240-point k-mesh for the density of states): 5.3 to 6.8 min each on 16 vCPUs (AMD EPYC).", "Of these, the runs added for the analysis of the shells (methods run: r²SCAN) used 85 vCPU-minutes.", "Of these, the runs added for the analysis of the band edges (methods run: r²SCAN) used 1.8 vCPU-hours.", "A calculation may also rest on runs that weren't added for it."]}}